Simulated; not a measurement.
{"formula": "In(IO3)3", "space_group": "R-3", "property": "electronic permittivity and Born charges", "method": {"name": "HSE06 perturbation theory, with the ions held, on the structure from r²SCAN+rVV10", "program": "dft", "known_error": "In our tests of HSE06 on 19 crystals without moments, the electronic permittivity was typically 2% from the measured one, and at worst 35% too low."}, "notes": ["The indices and the reflectance, at normal incidence, hold well below the gap and above the vibrations, and the polarisability is by Clausius and Mossotti's relation. A single permittivity is a mean over directions, and the single index and the reflectance follow from the mean electronic permittivity. The principal indices are listed lowest first, and the birefringence is their spread.", "Tensors have x along a and y in the plane of a and b, and a Born tensor is that of the atom at its site's listed position, with a row for each direction of the field. An element's sites are numbered in the structure's order.", "The structure's stability wasn't tested in HSE06.", "The values leave out spin–orbit coupling.", "The remaining notes are on the crystal's structure and ground state.", "The gap in r²SCAN+rVV10 is typically 20 to 30% too narrow, by our tests."], "caution": "Some of these results are doubtful; see the notes after them.", "structure": {"cell": {"a": 9.715, "c": 14.076}, "sites": [["In", "6c", 0, 0, 0.1766], ["I", "18f", 0.0049, 0.2971, 0.5822], ["O", "18f", 0.0311, 0.1862, 0.2728], ["O", "18f", 0.0301, 0.7547, 0.5432], ["O", "18f", 0.0454, 0.201, 0.9086]], "relaxed_in": "r²SCAN+rVV10", "starting_structure": "a measured one from the Crystallography Open Database"}, "values": {"electronic_permittivity": 3.72, "refractive_index": 1.93, "principal_refractive_indices": [1.854, 1.966, 1.966], "birefringence": 0.112, "reflectance_below_the_gap": 0.101, "electronic_polarisability_Å3_per_formula_unit": 21.8, "electronic_permittivity_tensor": [[3.87, 0, 0], [0, 3.87, 0], [0, 0, 3.44]], "born_charges_e": [{"site": "In", "mean": 3.91, "tensor": [[4.6, -0.42, 0], [0.42, 4.6, 0], [0, 0, 2.54]]}, {"site": "I", "mean": 3.86, "tensor": [[4.76, 0.65, -0.49], [0.36, 3.39, 0.7], [-0.92, 0.3, 3.43]]}, {"site": "O1", "mean": -1.84, "tensor": [[-1.65, 0.89, 0.03], [0.59, -2.53, -0.32], [-0.26, 0.32, -1.32]]}, {"site": "O2", "mean": -1.72, "tensor": [[-1.49, -0.54, -0.13], [-0.66, -1.71, -1.04], [-0.2, -0.39, -1.96]]}, {"site": "O3", "mean": -1.61, "tensor": [[-1.73, 0.65, 0.28], [1.08, -2.09, -0.46], [-0.07, -0.17, -0.99]]}]}, "ground_state": {"method": "r²SCAN+rVV10", "program": "dft", "energy_above_hull_meV_per_atom": 0, "magnetic_order": "none"}, "notes_on_the_results": {"notes": ["Those differ slightly, which adds to the error of any difference between the runs, and can by itself fail a check.", "The field's k-mesh was a little too coarse. So HSE06's response is corrected by two thirds of the change that r²SCAN shows from that mesh to a converged one, since HSE06's electronic permittivity changed by about that share in our tests. Uncorrected, the mean electronic permittivity is 3.69."]}, "run_times": {"this_property": ["HSE06 single point (26 atoms, 9 k-points): 12 s on 16 vCPUs (AMD EPYC).", "HSE06 DFPT permittivity and Born charges with their ground state (26 atoms, 9 k-points): 16 min on 16 vCPUs (Intel Xeon).", "r²SCAN DFPT permittivity and Born charges with their ground state (26 atoms, 9 k-points): 48 s on 16 vCPUs (AMD EPYC).", "r²SCAN DFPT permittivity and Born charges with their ground state (26 atoms, 32 k-points, further k-points of its own for the field's response): 17 s on 16 vCPUs (AMD EPYC).", "Together these used 4.6 vCPU-hours."]}}